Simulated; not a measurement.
{"material": "amorphous Hf₅₅Si₃₇Zr₈ oxide", "family": "amorphous high-κ oxides", "design": {"base": "Hf", "second": "Zr", "second_percent": 8, "third": "Si", "third_percent": 37, "fourth": null, "fourth_percent": 0, "nitrogen": 0}, "nominal_atomic_percent": {"Hf": 18.33, "O": 66.67, "Si": 12.33, "Zr": 2.67}, "method": "One cell of this glass, which learned potentials quenched from the melt and DFT then relaxed. One cell's values scatter about the glass's. Springs kept the hot anions from pairing. So fast a quench leaves more disorder than a real glass has, and the composition may really crystallise or unmix. VASP then calculated the cells in r²SCAN+rVV10 at one k-point, without spin. A cell counts as relaxed if no force is over 0.15 eV/Å. A learned potential proposes how the ions follow a strain or a field, and directions in which it slides are pinned. That can leave one cell's modulus a fifth too high. The moduli are Voigt's averages, an upper bound. Neighbours are counted within 1.32 times the cation's usual distance to its three nearest anions, and their means are over the cations. The mean bond length averages each kind of bond's median. The formation energy is from the elements' crystals and molecules, whose runs had their own cutoff and k-meshes, with no correction. The electrons' responses are plain r²SCAN's. The spectrum is of independent electrons on a finer mesh, with the empty bands raised by HSE06's shift. Tauc's line is fitted where α is 30,000 to 200,000 per cm, and no gap is given where it ends well below the cells' lowest transitions. The index is at 633 nm, from ε∞ in a finite field, with that spectrum's dispersion.", "check_against_measurements": {"summary": "Against measurements on dense films and bulk glasses of oxides and oxynitrides, this method's mean error, and its root-mean-square error in a change, were: density 1% low and 5% (45 cases); Young's modulus 18% low and 21% (29 cases); index 1% high and 3% (34 cases); dielectric constant κ 3% low and 37% (76 cases); Tauc gap 13% low and 23% (31 cases, and 1 with no value). Over amorphous materials of all sorts, they were 1% high and 2% for 50 bond lengths, and 1% high and 13% for 53 coordination numbers. No formation energy or thermal conductivity was compared.", "properties": {"density": {"bar": "met", "least_change_taken_as_resolved": "12%"}, "Young's modulus": {"bar": "missed, with an error in a change of 21% (23% among films), against a bar of 11% and 64% for predicting no change", "least_change_taken_as_resolved": "26%"}, "refractive index": {"bar": "missed, with an error in a change of 4.1% among films, against a bar of 3.5% and 19% for predicting no change", "least_change_taken_as_resolved": "7%"}, "dielectric constant κ": {"bar": "missed, with an error in a change of 37% (45% among films), against a bar of 15% and 90% for predicting no change", "least_change_taken_as_resolved": "57%"}, "Tauc gap": {"bar": "missed, with an error in a change of 23%, against a bar of 9% and 39% for predicting no change", "least_change_taken_as_resolved": "26%"}, "mean bond length": {"bar": "missed, with an error in a change of 2.7% among films, against a bar of 2% and 22% for predicting no change", "least_change_taken_as_resolved": "4%"}, "mean coordination number": {"bar": "missed, with an error in a change of 13% (15% among films), against a bar of 10% and 69% for predicting no change", "least_change_taken_as_resolved": "17%"}}}, "atoms_in_the_cell": {"Hf": 18, "O": 66, "Si": 12, "Zr": 3}, "density_g_per_cm3": 6.03, "youngs_modulus_gpa": 109.343, "mean_coordination": 5.273, "mean_bond_length_angstrom": 1.959, "formation_energy_ev_per_atom": -3.407, "static_dielectric_constant": 10.855, "refractive_index": 1.836, "tauc_gap_ev": 5.903, "bulk_modulus_gpa": 74.171, "shear_modulus_gpa": 43.587, "electronic_dielectric_constant": 3.292, "hse06_gap_between_levels_at_gamma_ev": 5.678, "failures": [], "structure_from_the_learned_potential": {"cubic_cell_side_angstrom": 11.051, "positions_angstrom": {"Hf": [[6.729, 3.533, 9.507], [7.573, 5.217, 3.883], [10.432, 8.071, 9.332], [6.919, 0.581, 8.96], [10.288, 10.975, 7.051], [3.765, 8.478, 3.433], [7.708, 8.235, 0.881], [9.336, 5.091, 0.953], [3.809, 2.898, 10.068], [0.612, 8.597, 4.438], [5.284, 0.908, 3.137], [0.816, 2.07, 0.541], [2.529, 10.299, 6.592], [1.353, 2.102, 8.122], [8.513, 10.567, 3.913], [0.539, 1.463, 4.419], [9.366, 7.379, 6.072], [3.875, 4.831, 7.295]], "O": [[10.066, 0.88, 0.283], [10.369, 0.359, 3.291], [7.42, 4.675, 0.288], [2.148, 6.039, 0.997], [6.783, 9.835, 4.818], [0.937, 6.984, 8.901], [7.407, 3.716, 5.106], [3.136, 1.238, 7.246], [5.931, 8.978, 1.334], [0.104, 5.519, 2.651], [6.739, 10.796, 7.21], [9.536, 6.216, 10.279], [3.016, 6.555, 7.43], [10.197, 9.077, 7.591], [5.062, 7.38, 4.399], [4.873, 5.991, 0.672], [9.508, 8.962, 4.86], [0.683, 9.153, 10.492], [0.206, 7.214, 5.758], [9.338, 8.888, 10.892], [3.328, 7.222, 9.999], [8.854, 7.14, 8.068], [8.273, 6.634, 1.986], [9.118, 0.401, 8.773], [2.245, 1.501, 9.994], [7.165, 7.253, 10.209], [0.223, 1.8, 6.519], [5.3, 1.679, 9.477], [3.302, 3.491, 5.941], [7.226, 1.136, 3.728], [1.063, 0.025, 8.244], [2.038, 7.118, 3.519], [10.814, 2.336, 9.425], [1.41, 2.19, 2.571], [2.528, 1.114, 4.869], [2.533, 4.565, 3.086], [4.253, 10.352, 3.308], [7.441, 6.788, 5.216], [4.107, 2.477, 2.892], [2.655, 3.221, 0.741], [6.027, 8.23, 6.801], [6.667, 10.237, 10.319], [10.607, 3.631, 0.666], [4.442, 10.172, 6.228], [5.59, 0.578, 1.23], [2.509, 9.04, 4.982], [11.044, 3.394, 4.441], [0.6, 10.466, 5.568], [8.049, 2.102, 10.198], [5.148, 1.645, 5.345], [8.588, 9.741, 2.095], [4.035, 10.171, 10.71], [9.526, 5.623, 4.793], [2.585, 9.045, 8.259], [5.412, 5.619, 6.338], [5.349, 3.481, 0.263], [3.508, 8.11, 1.503], [9.034, 4.19, 2.84], [0.24, 8.78, 2.505], [7.108, 2.399, 7.759], [2.516, 3.688, 8.626], [1.323, 0.078, 0.844], [4.925, 4.275, 8.907], [8.914, 0.678, 5.741], [6.118, 4.753, 2.618], [7.669, 4.996, 8.666]], "Si": [[10.325, 4.628, 3.792], [8.146, 6.365, 9.318], [5.478, 10.244, 0.408], [2.762, 3.128, 2.395], [9.523, 1.479, 9.943], [5.894, 7.016, 5.734], [5.985, 9.759, 6.213], [3.603, 1.923, 5.795], [3.492, 6.867, 0.511], [1.726, 5.873, 2.558], [2.455, 7.437, 8.64], [5.904, 4.793, 1.043]], "Zr": [[2.18, 10.421, 10.138], [10.578, 9.982, 1.18], [7.198, 1.932, 5.777]]}}, "structure_relaxed_by_dft": {"cubic_cell_side_angstrom": 11.035, "positions_angstrom": {"Hf": [[6.723, 3.516, 9.498], [7.551, 5.234, 3.878], [10.406, 8.05, 9.319], [6.909, 0.558, 8.961], [10.271, 10.957, 7.052], [3.767, 8.468, 3.429], [7.684, 8.228, 0.879], [9.332, 5.084, 0.963], [3.807, 2.891, 10.044], [0.601, 8.588, 4.409], [5.288, 0.909, 3.148], [0.826, 2.049, 0.555], [2.514, 10.31, 6.556], [1.336, 2.132, 8.104], [8.508, 10.549, 3.897], [0.538, 1.44, 4.411], [9.363, 7.372, 6.069], [3.856, 4.828, 7.284]], "O": [[10.06, 0.869, 0.284], [10.37, 0.331, 3.256], [7.415, 4.662, 0.295], [2.128, 6.042, 0.979], [6.773, 9.823, 4.807], [0.938, 6.985, 8.863], [7.409, 3.716, 5.098], [3.132, 1.253, 7.254], [5.905, 8.959, 1.361], [0.097, 5.51, 2.642], [6.747, 10.783, 7.194], [9.535, 6.216, 10.268], [3.036, 6.575, 7.398], [10.164, 9.052, 7.563], [5.058, 7.374, 4.417], [4.852, 5.976, 0.66], [9.495, 8.939, 4.832], [0.671, 9.151, 10.464], [0.226, 7.219, 5.751], [9.315, 8.875, 10.867], [3.328, 7.234, 9.971], [8.832, 7.13, 8.057], [8.256, 6.625, 1.996], [9.103, 0.394, 8.766], [2.223, 1.508, 9.973], [7.145, 7.224, 10.199], [0.23, 1.802, 6.497], [5.29, 1.656, 9.47], [3.289, 3.492, 5.918], [7.232, 1.134, 3.727], [1.045, 0.039, 8.214], [2.036, 7.114, 3.516], [10.782, 2.339, 9.399], [1.425, 2.176, 2.587], [2.529, 1.086, 4.883], [2.531, 4.571, 3.074], [4.246, 10.343, 3.305], [7.442, 6.792, 5.227], [4.113, 2.482, 2.904], [2.661, 3.208, 0.745], [6.022, 8.222, 6.817], [6.668, 10.194, 10.325], [10.576, 3.6, 0.68], [4.43, 10.153, 6.233], [5.602, 0.585, 1.24], [2.498, 9.065, 4.943], [11.016, 3.372, 4.425], [0.58, 10.455, 5.546], [8.019, 2.075, 10.208], [5.147, 1.637, 5.349], [8.561, 9.726, 2.078], [4.03, 10.168, 10.701], [9.519, 5.629, 4.789], [2.571, 9.058, 8.242], [5.42, 5.599, 6.347], [5.338, 3.476, 0.251], [3.492, 8.109, 1.494], [9.005, 4.191, 2.842], [0.209, 8.71, 2.47], [7.11, 2.375, 7.761], [2.503, 3.71, 8.611], [1.334, 0.071, 0.851], [4.926, 4.245, 8.869], [8.928, 0.682, 5.713], [6.097, 4.754, 2.619], [7.699, 4.958, 8.663]], "Si": [[10.301, 4.619, 3.792], [8.136, 6.346, 9.307], [5.469, 10.229, 0.425], [2.768, 3.127, 2.398], [9.503, 1.479, 9.938], [5.893, 7.004, 5.753], [5.976, 9.746, 6.207], [3.605, 1.923, 5.795], [3.481, 6.866, 0.499], [1.718, 5.875, 2.545], [2.457, 7.447, 8.609], [5.893, 4.785, 1.041]], "Zr": [[2.175, 10.41, 10.108], [10.553, 9.956, 1.173], [7.207, 1.93, 5.774]]}}, "run_times": ["melt and quench on the learned potential PET-MAD-S 1.6 (with VASP's single points, to correct its pressure), 6 runs (99 to 102 atoms): 5,287 to 9,009 s each on 4 vCPUs (AMD EPYC).", "r²SCAN+rVV10 relaxation in VASP, 6 runs (99 to 102 atoms): 302 to 764 s each on 16 vCPUs (AMD EPYC, Intel Xeon).", "r²SCAN response to a field in VASP, 4 runs (99 to 102 atoms): 1,012 to 2,454 s each on 16 vCPUs (AMD EPYC, Intel Xeon).", "r²SCAN+rVV10 force constants in VASP, 4 runs (99 to 102 atoms): 534 to 1,002 s each on 16 vCPUs (AMD EPYC, Intel Xeon).", "r²SCAN+rVV10 elastic constants in VASP, 6 runs (99 to 102 atoms): 748 to 1,523 s each on 16 vCPUs (AMD EPYC, Intel Xeon).", "HSE06 levels in VASP, 4 runs (99 to 102 atoms): 200 to 247 s each on 16 vCPUs (AMD EPYC, Intel Xeon).", "r²SCAN optical spectrum in VASP, 4 runs (99 to 102 atoms): 542 to 1,145 s each on 16 vCPUs (AMD EPYC, Intel Xeon)."]}